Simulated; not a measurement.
{"formula": "Sc2HfPt3", "space_group": "Immm", "property": "orbital make-up of the electronic states", "method": {"name": "r²SCAN, with Löwdin's projections of the states", "program": "our DFT code", "known_error": "In our tests on 61 crystals, our DFT code and VASP agreed within 0.05 eV on a centre and 1 point on a share nine times in ten, but another choice of orbitals often changes a share by 10 to 60% of itself, and typically moves a centre by 0.1 eV, or by 0.3 for an early metal's d and 0.7 for a metal's p."}, "notes": ["Our DFT code projects the states on free atoms' orbitals, made orthogonal by Löwdin's method, and our own script averages over energy, so counts and shares are approximate.", "A shell's centre is the mean energy of the middle 80% of its filled states, over all its element's atoms, and its marks are the means around their 10% and 90% points. Its count includes its share of the bonds, so a formally empty shell has one too.", "Energies are from the Fermi level, and states are counted down to −12 eV, or −17 for Sc 3d and Hf 5d. A shell may have gaps between its marks, so its centre is a mean and needn't be a level. Weight in a distant band can pull a mark far out, and the centre too.", "Densities of states are of both spins, and are converged to about 5%, except beside narrow peaks and in dips. Those at the Fermi level are averaged over about 0.1 eV, so beside a steep edge they take in its tail.", "The rest of the states lies in shells that aren't named, such as most elements' outer s, or in no orbital, as between the atoms. Most metals' empty p shells aren't projected on, so their neighbours' counts and shares take in part of that weight.", "The d shell of Sc is wide enough to take in part of the neighbours' states, so its weight in the filled states and at the Fermi level can be too high.", "These states are calculated without spin–orbit coupling, which would split Hf 5d and Pt 5d."], "values": {"filled_shells": {"Sc 3d": {"electrons_per_atom": 1.7, "centre_eV": -2.35, "lower_mark_eV": -4.9, "upper_mark_eV": -0.3}, "Hf 5d": {"electrons_per_atom": 3.0, "centre_eV": -3.53, "lower_mark_eV": -5.7, "upper_mark_eV": -0.4}, "Pt 5d": {"electrons_per_atom": 8.9, "centre_eV": -3.82, "lower_mark_eV": -5.2, "upper_mark_eV": -2.3}}, "states_at_the_fermi_level_per_eV_per_atom": 0.51, "mean_states_per_eV_per_atom_in_ranges_from_the_fermi_level": {"−1.5 to 0 eV": 0.44, "−0.3 to 0 eV": 0.58, "0 to 0.3 eV": 0.38, "0 to 1.5 eV": 0.6}, "shares_at_the_fermi_level_percent": {"Sc 3d": 41, "Hf 5d": 16, "Pt 5d": 10, "the rest": 33}, "states_at_the_fermi_level_per_eV_per_atom_of_its_element": {"Sc 3d": 0.62, "Hf 5d": 0.5, "Pt 5d": 0.1}}, "structure": {"cell": {"a": 3.41, "b": 4.336, "c": 15.083}, "sites": [["Sc", "4i", 0, 0, 0.3226], ["Hf", "2b", 0, 0.5, 0.5], ["Pt", "2d", 0.5, 0, 0.5], ["Pt", "4i", 0, 0, 0.1407]], "relaxed_in": "r²SCAN", "starting_structure": "a calculated one from the Alexandria database"}, "ground_state": {"method": "r²SCAN", "program": "our DFT code", "energy_above_hull_meV_per_atom": 9, "magnetic_order": "none"}, "notes_on_the_results": {"notes": ["Within 1.5 eV of the Fermi level the density of states, per eV and atom and averaged over about 0.1 eV, is highest (1.47) at the upper end of that range. Within 1.5 eV of the Fermi level it is lowest (0.20) at −1.35 eV.", "The remaining notes are on the crystal's structure and ground state.", "The crystal's relaxation began in space group Pmmn with 12 atoms in the primitive cell, and ended within 0.03 Å of the higher symmetry of space group Immm.", "Spin–orbit coupling takes the ground state's density of states at the Fermi level from 0.51 to 0.40 per eV per atom."]}, "run_times": {"this_property": ["Our DFT code, r²SCAN single point with density of states (6 atoms, 11×11×11 k-mesh, 20×20×20 k-mesh for the density of states): 60 s on 16 vCPUs (Intel Xeon)."]}}